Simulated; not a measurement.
{"formula": "AgInTeS", "space_group": "Cc", "property": "point defect", "of": {"defect": "Ag vacancy"}, "method": {"name": "HSE06 supercell at one k-point, with the atoms held where r²SCAN+rVV10 left them after a search in PBEsol, and corrected for its size", "program": "VASP 6.6.1, with our DFT code for the band gap and the permittivities, and pydefect 0.10.1 for the correction"}, "notes": ["Charges from +1 to −1 were calculated, in a supercell of 48 atoms whose images lie 11.4 Å apart. There, at one mean-value k-point, away from Γ, VASP relaxed six defect structures with PBEsol, and then, with r²SCAN+rVV10, the best at each charge that the defect held. A relaxation stops, often at its first step in the second functional, once it is predicted to gain under 4 meV more in the first or 8 meV in the second, and that gain is counted. One that runs out of steps may have up to 50 meV left. The size correction (after Kumagai and Oba) uses a static permittivity of 10.8 to 12.1 by axis.", "A shallow level's depth isn't the hybrid's own, since the model takes its mass and permittivity from the study in r²SCAN.", "The remaining notes are on the crystal's structure and ground state.", "r²SCAN+rVV10 puts Cu's and Ag's filled d levels too high, so such a compound's gap is typically 0.6 to 1.1 eV too narrow, and can close."], "values": {"host_band_gap_eV": 1.15, "stable_charges": [0, -1], "transition_levels": [{"charges": "0/-1", "above_valence_band_eV": 0.04, "below_conduction_band_eV": 1.11, "kind": "shallow acceptor"}]}, "structure": {"cell": {"a": 8.691, "b": 8.729, "c": 7.32, "beta": 124.99}, "sites": [["Ag", "4a", 0, 0.1568, 0], ["In", "4a", 0.0345, 0.3861, 0.5001], ["Te", "4a", 0.1433, 0.1172, 0.7469], ["S", "4a", 0.1464, 0.3856, 0.2531]], "relaxed_in": "r²SCAN+rVV10", "starting_structure": "a calculated one from the Open Quantum Materials Database"}, "ground_state": {"method": "r²SCAN+rVV10", "program": "our DFT code", "energy_above_hull_meV_per_atom": 34, "magnetic_order": "none"}, "repeats": [{"of": "the study of a defect in HSE06", "report": ["Our DFT code repeated one HSE06 run for each charge that counts, on the structure that was picked from VASP's runs, with its own PAW files. Counting from the valence-band top, it has (0/−1) shallow, about 0.041 eV from the valence-band top by a hydrogen-like model (shallow, about 0.04 eV from the valence-band top by a hydrogen-like model). VASP's values are in brackets. Any hydrogen-like estimate comes from our DFT code's own mass. The gap, the step from the supercell's k-point to the true valence-band top and the permittivity weren't repeated. Our DFT code's orbitals weren't examined, so VASP's runs decide which states count. A shallow level is a hydrogen-like estimate, and the search for a deeper state wasn't repeated.", "VASP finds no donor level, and the states that our DFT code repeated give none."], "run_times": {"this_calculation": ["Our DFT code, HSE06 single point, 3 runs (1 k-point): from 90 s (48 atoms) to 4.4 min (47 atoms, spin-polarised) on 16 vCPUs (Intel Xeon), summing to 7.9 min.", "pydefect, finite-size charge corrections: 2 s on 4 vCPUs (AMD EPYC).", "Our DFT code, r²SCAN+rVV10 single point with band energies (8 atoms, 80 k-points, bands at 26 k-points): 20 s on 4 vCPUs (Intel Xeon).", "Together these used 2.1 vCPU-hours."]}}], "notes_on_the_results": {"notes": ["VASP then ran HSE06 on two of the defect's structures and on the perfect cell, with the atoms held. Those are the states that were stable in r²SCAN or might become so, and the hybrid hasn't tested any other charge. The valence-band top is the perfect cell's highest level, moved by r²SCAN's step from its k-point to the true top, and the gap of 1.2 eV is HSE06's by our DFT code. These values leave out spin–orbit coupling, which narrows the ground state's gap by 0.05 eV.", "As the Fermi level rises through the gap, the defect's charge goes from 0 to −1. (0/−1) is shallow: no deeper state of its hole was found, and a hydrogen-like model with a calculated band mass of 0.38 free-electron masses binds it by roughly 0.04 eV. No positive state was found to be stable in the gap.", "Counting from the valence-band top, the study from r²SCAN+rVV10's energies, in the same gap, has (0/−1) shallow, about 0.04 eV from the valence-band top by a hydrogen-like model.", "At a charge of −1, its 2 nearest S (at first 2.52 to 2.55 Å away) move about 0.1 Å inwards, and its 2 nearest Te (at first 2.78 to 2.82 Å away) move about 0.25 Å inwards."], "on_the_method": {"known_error": "This sort of defect wasn't checked systematically, but donors' levels deeper than 0.1 eV were 0.3 eV from measured ones on average, and anion vacancies' 0.5 eV."}}, "run_times": {"this_property": ["Our DFT code, r²SCAN single point, 2 runs (8 atoms): 7 s (45 k-points) and 15 s (180 k-points) on 4 vCPUs (AMD EPYC).", "Our DFT code, r²SCAN single point with band energies (8 atoms, 5×5×5 k-mesh, bands at 171 k-points): 21 s on 16 vCPUs (AMD EPYC).", "Our DFT code, r²SCAN single point with band energies (8 atoms, 5×5×5 k-mesh, bands at 5 k-points): 23 s on 4 vCPUs (AMD EPYC).", "Our DFT code, HSE06 single point with band energies (8 atoms, 75 k-points, bands at 1 k-point): 2.2 min on 16 vCPUs (AMD EPYC).", "Our DFT code, HSE06 single point (8 atoms, 75 k-points): 1.8 min on 16 vCPUs (AMD EPYC).", "Our DFT code, r²SCAN single point with band energies (8 atoms, 80 k-points, bands at 4 k-points): 12 s on 4 vCPUs (AMD EPYC).", "Our DFT code, r²SCAN DFPT Γ-point phonons, permittivity and Born charges with their ground state (8 atoms, 180 k-points, further k-points of its own for the field's response): 2.6 min on 16 vCPUs (AMD EPYC).", "pydefect, finite-size charge corrections, 6 runs: 2 s each on 4 vCPUs, summing to 12 s.", "Its runs, timed or not, include those on the perfect crystal, and the semilocal search for the defect's structures."]}}